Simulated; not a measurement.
{"formula": "Ba6Bi3O2", "space_group": "I4/mmm", "property": "surface energy and work function", "of": {"face": "(1 0 1)", "termination": "Ba, with O at 0.10 Å beneath it as cut"}, "method": {"name": "r²SCAN+rVV10 on a slab", "program": "dft", "known_error": "In our r²SCAN tests, work functions were 0.2 eV too low on average and up to 0.7 (37 faces of 16 crystals), and five elements' mean surface energies within 21% of measurement; compounds' are untested."}, "notes": ["The surface stress is rough: in our test on one face of a metal, it went from 0.8 to 1.9 N/m with the mesh and the thickness.", "The cut breaks 10.4 Ba–Bi (3.60 to 3.79 Å) and 2.6 Ba–O (2.71 Å) bonds per nm², for the two new faces together.", "The slab is bare and stoichiometric. A learned potential (PET-OMat) chose its cut and starting positions, from which r²SCAN+rVV10 relaxed it. A reconstruction may have been missed, and no other thickness was tried.", "The values leave out spin–orbit coupling."], "caution": "The crystal's structure or ground state is in some doubt; see the notes after the results.", "structure": {"cell": {"a": 5.301, "c": 28.404}, "sites": [["Ba", "4e", 0, 0, 0.3052], ["Ba", "8g", 0, 0.5, 0.0857], ["Bi", "2a", 0, 0, 0], ["Bi", "4e", 0, 0, 0.1753], ["O", "4e", 0, 0, 0.3944]], "relaxed_in": "r²SCAN+rVV10", "starting_structure": "a calculated one from the Alexandria database", "slab": {"atoms": 22, "thickness_A": 10.4, "surface_cell": {"a": 5.3, "b": 14.69, "gamma": 100.4}}}, "values": {"surface_energy_J_per_m2": 0.54, "work_function_eV": 2.73, "tensile_surface_stress_averaged_over_directions_N_per_m": 0.6, "outer_atoms_move_out_from_slab_middle_A": {"Ba": -0.01}}, "ground_state": {"method": "r²SCAN+rVV10", "program": "dft", "energy_above_hull_meV_per_atom": 64, "magnetic_order": "none"}, "notes_on_the_results": {"notes": ["The remaining notes are on the crystal's structure and ground state.", "Spin–orbit coupling takes the ground state's density of states at the Fermi level from 0.54 to 0.36 per eV per atom. So large a change may come from a sharp peak, and is then unreliable."]}, "run_times": {"this_property": ["The learned potential PET-OMat, first guess at the structure, which DFT may not use (11 atoms): 10 s on 4 vCPUs (AMD EPYC).", "The learned potential PET-OMat, screening and relaxations of candidate slabs, 3 runs (at most 112 atoms): from 60 s (1 face) to 3.8 min (13 faces) on 16 vCPUs, summing to 6.1 min.", "r²SCAN+rVV10 relaxation in a fixed cell, 3 runs (cell with vacuum): from 10 s (11 atoms, 49 k-points, 4 steps) to 72 s (33 atoms, 21 k-points, 5 steps) on 16 vCPUs (AMD EPYC), summing to 2.0 min.", "r²SCAN+rVV10 single point, 6 runs: from 10 s (11 atoms, 121 k-points, cell with vacuum) to 73 s (33 atoms, 44 k-points, cell with vacuum) on 16 vCPUs (AMD EPYC), summing to 4.1 min.", "Together these used 3.3 vCPU-hours.", "These runs were for 3 cuts of its faces together."]}}